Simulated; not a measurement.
{"formula": "Fe3V2Sb(PO4)6", "space_group": "R3", "property": "effective masses", "method": {"name": "r²SCAN+U without spin–orbit coupling or phonons, as the bare bands' conductivity masses, averaged over each edge's carriers at 300 K", "program": "The DFT code and BoltzTraP2 26.3.1"}, "notes": ["A carrier's mass is the harmonic mean over directions.", "The distance to the next band is the least at one k-point, among the states within 0.1 eV of the edge.", "A density-of-states mass is that of one band with both spins which would hold as many carriers.", "Spin–orbit coupling on its heavy atoms can change the masses markedly.", "The moments are held in their order, which a real crystal may have lost at 300 K. Another order, even of nearly the same energy, can halve or double a heavy mass.", "Values are capped at 50 mₑ. A heavier mass is only rough, and the interpolation's noise can make it far too light.", "These masses can depend strongly on the U, and with the same U two codes differed by a quarter in one of our tests. Real carriers in such a crystal may hop as small polarons, which are left out.", "Coordinates of k are in the reciprocal axes of the conventional cell.", "The remaining notes are on the crystal's structure and ground state.", "In our tests on oxides, the gap in r²SCAN with a U missed measured ones by 0.5 eV on average, and was about as often too wide as too narrow.", "r²SCAN+U can choose the wrong magnetic order, or give one to a crystal that really has none."], "caution": "Some of these results are doubtful; see the notes after them.", "values": {"electron_mass_mₑ": "over 50", "electron_masses_by_direction_mₑ": {"in the ab plane": "over 50", "along c": "over 50"}, "electron_density_of_states_mass_mₑ": 19, "effective_density_of_conduction_states_at_300_K_per_cm3": 2.1e+21, "conduction_bottom_at": "Γ", "distance_to_the_next_conduction_band_of_its_spin_eV": 0.0, "distance_to_the_conduction_bottom_of_the_other_spin_eV": 0.09, "hole_mass_mₑ": "over 50", "hole_masses_by_direction_mₑ": {"in the ab plane": "over 50", "along c": "over 50"}, "hole_density_of_states_mass_mₑ": 22, "effective_density_of_valence_states_at_300_K_per_cm3": 2.5e+21, "valence_top_at": "zone-boundary point k = (0.5, 0, 0.5)", "distance_to_the_next_valence_band_of_its_spin_eV": 0.0, "distance_to_the_valence_top_of_the_other_spin_eV": 0.27}, "structure": {"cell": {"a": 8.585, "c": 20.775}, "sites": [["Fe", "3a", 0, 0, 0], ["Fe", "3a", 0, 0, 0.2112], ["Fe", "3a", 0, 0, 0.4983], ["V", "3a", 0, 0, 0.3554], ["V", "3a", 0, 0, 0.8601], ["Sb", "3a", 0, 0, 0.7119], ["P", "9b", 0.0025, 0.2938, 0.1046], ["P", "9b", 0.0387, 0.6696, 0.2706], ["O", "9b", 0.0157, 0.1781, 0.7778], ["O", "9b", 0.0173, 0.8349, 0.2802], ["O", "9b", 0.1359, 0.4662, 0.8326], ["O", "9b", 0.1367, 0.6662, 0.3337], ["O", "9b", 0.1412, 0.4645, 0.7107], ["O", "9b", 0.1455, 0.678, 0.2122], ["O", "9b", 0.1645, 0.4844, 0.0977], ["O", "9b", 0.1675, 0.6871, 0.599]], "relaxed_in": "r²SCAN+U (U = 2.5 eV on Fe and 1 eV on V)", "starting_structure": "a calculated one from the Materials Project"}, "ground_state": {"method": "r²SCAN+U", "program": "dft", "energy_above_hull_meV_per_atom": 65, "magnetic_order": "ferrimagnetic"}, "notes_on_the_results": {"notes": ["The conduction band comes within 0.02 eV of its bottom at a point near k = (0.26, 0.37, 0.89) too.", "Electrons, whose edge lies at Γ: 57 mₑ in the ab plane and 96 along c, with a harmonic mean of 66. Their band comes within 0.02 eV of that edge at a point near k = (0.26, 0.37, 0.89), where the gap counts as direct. Their density-of-states mass, that of one band with both spins which would hold as many carriers as all their valleys do, is 19.2 mₑ. At the edge's own wavevector, the next band of its spin lies 0.05 eV higher. Among the states within 0.1 eV of the edge, that vertical distance falls to zero. The other spin's edge lies about 0.09 eV higher.", "The valence band comes within 0.02 eV of its top at a point near k = (0.26, 0.37, 0.89) too.", "Holes, whose edge lies at the zone-boundary point k = (0.5, 0, 0.5): 300 mₑ in the ab plane and 110 along c, with a harmonic mean of 190. Their band comes within 0.02 eV of that edge at a point near k = (0.26, 0.37, 0.89), where the gap counts as direct. Their density-of-states mass, that of one band with both spins which would hold as many carriers as all their valleys do, is 21.6 mₑ. At the edge's own wavevector, the next band of its spin lies 0.04 eV lower. Among the states within 0.1 eV of the edge, that vertical distance falls to zero. The other spin's edge lies about 0.27 eV lower.", "HSE06 puts a band edge in another valley, so the masses may differ from these.", "The gap of these bands, 0.91 eV, is well under HSE06's, 1.71, but HSE06 can overstate the gaps of such compounds, so either may be the nearer.", "The interpolation failed our checks on a uniform k-mesh of 125 points, so these masses are from one of 343, with any finer points near the band edges."], "on_the_method": {"known_error": "We have no test on magnets or on bands as narrow as its electrons' and holes', whose masses depend strongly on the functional and the U, and whose real carriers often hop as small polarons."}}, "run_times": {"this_property": ["r²SCAN+U single point with band energies, 10 runs (36 atoms, 108 k-points, spin-polarised): from 39 s (bands at 1 k-point) to 7.5 min (bands at 320 k-points) on 16 vCPUs (AMD EPYC), summing to 32 min.", "BoltzTraP2, band interpolation and Boltzmann transport, 2 runs (36 atoms, 14 bands): 4 s (153 irreducible k-points) and 5 s (40 irreducible k-points) on 4 vCPUs (AMD EPYC).", "Together these used 8.4 vCPU-hours."]}}